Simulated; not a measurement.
{"formula": "AuAlBr5", "space_group": "C2/c", "property": "Bader charges", "method": {"name": "r²SCAN+rVV10, with Bader's analysis of the density", "program": "our DFT code", "known_error": "In our tests on over 100 crystals, our DFT code's and VASP's mean charges of an element differed by 0.01 e in the median, and by about 0.3 e at most, in perchlorates, where our DFT code's match a calculation with all the electrons."}, "notes": ["Sites are numbered by element in the order of the structure's list, and are given only where an element's atoms differ by 0.05 e or more.", "A Bader charge is not an oxidation state: in a salt it's usually smaller, and in an alloy it also counts how the atoms share the space.", "Our own script averages the atoms' charges, and gives any maximum of the density on a bond between two like atoms of a non-metal or metalloid to those atoms.", "Electrons between the atoms, as in an electride, count as an atom's unless the density has a maximum there.", "The values leave out spin–orbit coupling."], "caution": "The crystal's structure or ground state is in some doubt; see the notes after the results.", "structure": {"cell": {"a": 9.4, "b": 10.607, "c": 9.489, "beta": 113.09}, "sites": [["Au", "4c", 0.25, 0.25, 0], ["Al", "4e", 0, 0.19, 0.25], ["Br", "4e", 0, 0.7135, 0.25], ["Br", "8f", 0.1165, 0.3495, 0.1511], ["Br", "8f", 0.1655, 0.0775, 0.4472]], "relaxed_in": "r²SCAN+rVV10", "starting_structure": "a calculated one from the Alexandria database"}, "values": {"mean_charges_e": {"Au": 0.47, "Al": 2.35, "Br": -0.56}, "charges_of_unlike_sites_e": {"Br1": -0.31, "Br2": -0.48, "Br3": -0.77}, "mean_basin_volumes_Å3": {"Au": 24.2, "Al": 5.5, "Br": 37.5}}, "ground_state": {"method": "r²SCAN+rVV10", "program": "our DFT code", "energy_above_hull_meV_per_atom": 60, "magnetic_order": "none"}, "notes_on_the_results": {"notes": ["The remaining notes are on the crystal's structure and ground state.", "The ground state's bands, in r²SCAN+rVV10, touch or overlap only slightly, and that functional can close a real gap."]}, "run_times": {"this_property": ["Our DFT code, r²SCAN+rVV10 single point with Bader charges (14 atoms, 245 k-points): 21 s on 16 vCPUs (Intel Xeon)."]}}